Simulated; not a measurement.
{"formula": "RbMnZrF7", "space_group": "Cmcm", "property": "band gap and magnetic moments under pressure", "method": {"name": "r²SCAN+U (U = 1.7 eV on Mn), from cells of slightly less and more volume with the shape and atoms relaxed, at 0 K", "program": "dft", "known_error": "In our tests of r²SCAN on nine mostly stiff crystals without moments, the gap's dE/d ln V was on average 1.0 eV from the measured one and its dE/dP 7 meV per GPa, though a soft crystal's error per GPa can be many times that, and those tests say nothing of a magnet's slopes."}, "notes": ["The remaining notes are on the crystal's structure and ground state.", "A measured crystal that otherwise matches it is reported with a distortion to a lower symmetry, which the calculated one lacks.", "In our tests on five chlorides and bromides, the gap in r²SCAN with a U was up to 1.5 eV too narrow. We have tested no fluoride, whose gap may be several eV too narrow.", "r²SCAN+U can choose the wrong magnetic order, or give one to a crystal that really has none."], "caution": "The crystal's structure or ground state is in some doubt; see the notes after the results.", "structure": {"cell": {"a": 6.669, "b": 10.957, "c": 8.31}, "sites": [["Rb", "4a", 0, 0, 0], ["Mn", "4c", 0, 0.3083, 0.25], ["Zr", "4c", 0, 0.6917, 0.25], ["F", "4c", 0, 0.505, 0.25], ["F", "8f", 0, 0.2983, 0.5061], ["F", "8g", 0.1829, 0.8487, 0.25], ["F", "8g", 0.1984, 0.1419, 0.25]], "relaxed_in": "r²SCAN+U (U = 1.7 eV on Mn)", "starting_structure": "a measured one from the Crystallography Open Database"}, "values": {"gap_slope_with_pressure_meV_per_GPa": -62.8, "gap_slope_with_log_volume_eV": 4.11, "least_direct_gap_slope_with_log_volume_eV": 4.32, "log_moment_slope_with_log_volume": 0.01, "hydrostatic_bulk_modulus_GPa": 65.4}, "ground_state": {"method": "r²SCAN+U", "program": "dft", "energy_above_hull_meV_per_atom": 0, "band_gap_eV": 4.8, "magnetic_order": "antiferromagnetic", "kind_of_order_is_decided_in_this_method": false}, "notes_on_the_results": {"notes": ["With 2% less and more volume (steps of 0.02 in ln V), and the shape and atoms relaxed, in the same magnetic order, the pressure changes by +1.38 and −1.24 GPa, which is a bulk modulus of 65.4 GPa. Each 1% of volume changes a by 0.23%, b by 0.51% and c by 0.27%.", "The r²SCAN+U gap changes by −85 meV when squeezed and by +80 meV when stretched, so dE/d ln V is 4.11 eV and dE/dP is −62.8 meV per GPa.", "The least direct gap changes by −86 meV when squeezed and by +86 meV when stretched, so its dE/d ln V is 4.32 eV and its dE/dP is −66.0 meV per GPa.", "The integral of the spin density's size, which is 0.50 μB per atom, changes by −0.02% when squeezed and by +0.01% when stretched, so d ln m/d ln V is 0.01.", "The remaining notes are on the crystal's structure and ground state.", "The crystal's relaxation began in space group P2_1/m with 20 atoms in the primitive cell, and ended within 0.03 Å of the higher symmetry of space group Cmcm.", "The magnetic order is undecided, since the lowest states are too close to rank with confidence.", "The gap depends on the order: in r²SCAN+U and on the same k-points, another state, with a net moment of 5.0 μB per formula unit, has a gap that is 0.28 eV narrower."]}, "run_times": {"this_property": ["r²SCAN+U relaxation in a fixed cell, 9 runs (40 atoms, 72 k-points, spin-polarised): from 71 s (3 steps) to 3.0 min (7 steps) on 16 vCPUs (AMD EPYC), summing to 17 min.", "r²SCAN+U single point with band energies, 3 runs (40 atoms, 72 k-points, bands at 82 k-points, spin-polarised): 80 to 94 s each on 16 vCPUs (AMD EPYC), summing to 4.4 min.", "Together these used 5.8 vCPU-hours."]}}